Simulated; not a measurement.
{"formula": "Ba2IrO6", "space_group": "P6_3mc", "property": "Mössbauer parameters", "of": {"nucleus": "193Ir"}, "method": {"name": "r²SCAN", "program": "dft", "known_error": "These runs use the DFT code's usual PAW data, as the ground state did."}, "notes": ["The hyperfine field rests on the calculated magnetic order, leaves out its orbital and dipolar parts, which can be as large, and isn't given as a value. It has hardly been tested at this nucleus, and may be several times off.", "Spin–orbit coupling is left out, which can move the gradients at and beside Ir. In our tests it moved some heavy elements' by next to nothing, and Bi's in Bi₂Se₃ by over half.", "The gradients are those of the magnetic state, whose order, uneven filling of the orbitals or slight distortion can give a site a gradient or an asymmetry that the structure's symmetry forbids.", "The gradient at Ir depends on how its open d shell is filled, which spin–orbit coupling, left out here, can change. In our tests on four salts of Fe with nearly degenerate d orbitals, the splittings were mostly 1.6 to 3 times too large.", "The remaining notes are on the crystal's structure and ground state.", "Without a U, r²SCAN can turn an insulating oxide or halide with moments into a metal.", "The magnetic orders were compared without spin–orbit coupling, which is strong on Ir, and can change which is lowest.", "r²SCAN can give a metal moments that are too large, or that the real one lacks, and can choose the wrong order."], "caution": "The crystal's structure or ground state is in some doubt; see the notes after the results.", "values": {"sites": {"Ir": {"isomer_shift_mm_per_s": 2.5, "quadrupole_splitting_mm_per_s": 0.38, "Vzz_1e21_V_per_m2": 2.44, "asymmetry": 0, "Vzz_axis": "along c", "contact_hyperfine_field_T": null}}}, "structure": {"cell": {"a": 5.732, "c": 9.283}, "sites": [["Ba", "2a", 0, 0, 0], ["Ba", "2b", "1/3", "2/3", 0.2349], ["Ir", "2b", "1/3", "2/3", 0.8495], ["O", "6c", 0.1762, 0.8238, 0.7397], ["O", "6c", 0.4856, 0.5144, 0.9686]], "relaxed_in": "r²SCAN", "starting_structure": "a calculated one from the Alexandria database"}, "ground_state": {"method": "r²SCAN", "program": "dft", "energy_above_hull_meV_per_atom": 73, "magnetic_order": "ferromagnetic"}, "notes_on_the_results": {"notes": ["The parameters are for atoms at rest. Velocities are for the γ ray of 73 keV. The splitting has the sign of eQVzz, for the ground level's tabulated quadrupole moment Q of +751 mb (Stone, IAEA, INDC(NDS)-0833, 2021).", "At Ir the calculation gives a contact hyperfine field of −32.8 T, counted as positive along the crystal's net spin moment.", "By Löwdin's projections in the DFT code, Ir's d orbitals hold 6.38 electrons, and dxy + dx²−y² − (dxz + dyz)/2 − dz² is 0.00, with z along the axis of Vzz. These counts move charge from anions to cations, so they compare only between sites with like neighbours, and to about 0.03 electron. A positive imbalance makes Vzz more positive, but uneven p orbitals, which aren't counted, often outweigh it.", "The isomer shift is against Ir metal, from the density at the nucleus by a straight line that is fitted to the measured shifts of 7 sites. So few sites make the known error itself unsure, and five of them are complex ions, which we calculated in salts of our own choice.", "The remaining notes are on the crystal's structure and ground state.", "The Ir ions lie on a symmetry axis and, by a rough count from the net moment, may have their d level partly filled. Uniform strains that split it led to no clearly lower state, but no run started from a Jahn–Teller distortion that alternates from ion to ion. So r²SCAN could have missed a gap that needs such a distortion, or an order of the orbitals or charges."]}, "run_times": {"this_property": ["r²SCAN single point with electric field gradients (18 atoms, 847 k-points, spin-polarised): 3.8 min on 4 vCPUs (Intel Xeon).", "r²SCAN single point with electric field gradients on a coarser k-mesh as a check (18 atoms, 486 k-points, spin-polarised): 2.3 min on 4 vCPUs (Intel Xeon).", "r²SCAN single point (18 atoms, 486 k-points, spin-polarised): 45 s on 16 vCPUs (AMD EPYC).", "Together these used 36 vCPU-minutes."]}}